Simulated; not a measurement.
{"formula": "Y2CoRhAl", "space_group": "Imm2", "property": "magnetocrystalline anisotropy and orbital moments", "method": {"name": "r²SCAN with spin–orbit coupling, in the projected form, by second variation, summed by tetrahedra", "program": "dft", "known_error": "On 20 ferromagnetic metals in our tests, given their measured structures and orders, it had the measured easy direction for 16 and the anisotropy constant within a factor of two for 10, but another order can reverse its sign. r²SCAN has no unique form for spins that can tilt. On 60 random magnets with small cells, in the DFT code but with smearing, older PAW data and coarser k-meshes, the spin–orbit part in its multicollinear form, which we trust less, differed from the projected form's by a median of 21%, and had the other sign for 6. In the projected form, second variation came within 10% of self-consistent runs for 56 of the 58 of those that had both."}, "notes": ["The anisotropy is for 0 K, and includes the dipolar energy. We haven't tested the orbital moments against measurements.", "The remaining notes are on the crystal's structure and ground state.", "r²SCAN puts the magnetic metals Cr, Fe and Co too low in energy beside many of their compounds, so one that has been made can seem unstable, most of all where that element is among its competing phases."], "caution": "Some of these results are doubtful; see the notes after them.", "values": {"anisotropy_constant_MJ_per_m3": 0.023, "anisotropy_energy_meV_per_magnetic_atom": 0.014, "easy_axis": "[1 0 −0.01]", "hard_axis": "[0.02 0 1]", "direction_is_clear_of_the_k_point_error": false, "orbital_moments_μB": {"spins along [1 0 −0.01]": {"Y": -0.003, "Co": 0.059, "Rh": 0.005}, "spins along b": {"Y": -0.001, "Co": 0.061, "Rh": 0.008}}}, "structure": {"cell": {"a": 4.015, "b": 8.463, "c": 5.718}, "sites": [["Y", "4d", 0, 0.3009, 0], ["Co", "2a", 0, 0, 0.2525], ["Rh", "2a", 0, 0, 0.7368], ["Al", "2b", 0, 0.5, 0.5101]], "relaxed_in": "r²SCAN", "starting_structure": "a calculated one from the Open Quantum Materials Database"}, "ground_state": {"method": "r²SCAN", "program": "dft", "energy_above_hull_meV_per_atom": 38, "magnetic_order": "antiferromagnetic"}, "notes_on_the_results": {"notes": ["In the calculated order, spins are opposed in all of the Co–Co pairs at 4.02 Å and in half at 5.49 Å. The real crystal's pattern can be another.", "Spin–orbit coupling is added to the collinear state by second variation. In r²SCAN the spin moments within atomic spheres are Y ±0.04, Co ±1.08, Rh ±0.04 μB.", "The easiest direction comes out as [1 0 −0.01]. Spins along b cost 0.0142 meV per magnetic atom more, and along [0.02 0 1], the hardest, 0.0781. The barrier between the first two is K = 0.0234 MJ/m³, to within about 0.0124 from the k-points and how they are summed. K is too near its error, so which direction is easier isn't settled. The order has less symmetry than the crystal, and this is for the domain whose spins are reversed by the shortest step along [1 1 −1] and kept by that along [111].", "In meV per magnetic atom, the energy along b less that along [1 0 −0.01] is made of +0.0140 from spin–orbit coupling in second variation with smearing, +0.0006 from removing the smearing and −0.0004 from the dipolar fields between the atoms (without a sample's shape). Half the change in each element's spin–orbit energy is Y +0.0262, Co −0.0806, Rh +0.0690, Al −0.0031. That splits what two elements cause together equally between them, and would add up to the first part if second order were exact.", "Orbital moments are means over a site's atoms, projected on orthogonalised (Löwdin) atomic orbitals, in second variation, and positive where parallel to the atom's spin.", "The elements' parts nearly cancel, so second variation may be far off a self-consistent result.", "The dipolar part is summed over the spin density of the run without spin–orbit coupling. It leaves out each atom's field on itself, taking an atom to be all the points that lie nearest to it. With touching spheres as the atoms, it would be +0.0007 meV per magnetic atom, in place of −0.0004.", "In its projected form, r²SCAN sees the spin density only along the direction that is being tested, so a tilt of the spins away from that direction has no exchange field.", "The finest k-mesh has 1,960 points. The directions' energies are summed on it by tetrahedra, which have no smearing but converge more slowly with the k-mesh. The density, the spin and orbital moments and the elements' shares have a Gaussian smearing of 0.1 eV. The PAW data and the cutoff, of 561 eV, are the defaults of the DFT code.", "The remaining notes are on the crystal's structure and ground state.", "Only some starts reach its moments, and DFT often gives such a metal moments that the real one lacks, so this one's may not be real."]}, "run_times": {"this_property": ["r²SCAN single point (10 atoms, 245 k-points, spin-polarised): 37 s on 8 vCPUs (Intel Xeon).", "NumPy and SciPy, dipolar sum over the spin density: 4 s on 8 vCPUs (Intel Xeon).", "r²SCAN single point with force-theorem magnetic anisotropy, continued from the converged state (10 atoms, 245 k-points, 1,960-point k-mesh for the non-self-consistent bands, spin-polarised): 7.0 min on 8 vCPUs (Intel Xeon).", "Together these used 61 vCPU-minutes."]}}